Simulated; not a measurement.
{"formula": "TiSnO4", "space_group": "I4_1md", "property": "point defect", "of": {"defect": "Nd on Sn's site"}, "method": {"name": "r²SCAN supercell at one k-point, searched from several starting structures in PBEsol, relaxed in VASP, given its energies by single points in our DFT code, corrected for its size, and set against HSE06's band edges, with the 4f electrons of Nd held in the core, as many as Nd³⁺ has", "program": "VASP 6.6.1 for the supercells' structures, with our DFT code for their energies, our DFT code for the band edges and the permittivity, and pydefect 0.10.1 for the correction", "known_error": "This sort of defect wasn't checked systematically, but donors' levels deeper than 0.1 eV were 0.4 eV from measured ones on average, and anion vacancies' 0.6 eV; any level at which the 4f shell of Nd gains or loses an electron is missing, and so is any charge that needs one, and localised holes were up to 0.8 eV too deep; formation energies were 0.5 eV off for Schottky and Frenkel pairs, nearly all in halides, and a like calculation of neutral oxygen vacancies was 0.8 eV off. All those tests but the oxygen vacancies' had VASP's energies for the supercells, and not our DFT code's. The cells weren't relaxed again in our DFT code, which would usually change the energies only slightly."}, "notes": ["Charges from +1 to −1 were calculated, in a supercell of 96 atoms whose images lie 11.2 Å apart. There, at one mean-value k-point, away from Γ, VASP relaxed eleven defect structures with PBEsol, and then, with r²SCAN, the best at each charge that the defect held. A relaxation stops, often at its first step in the second functional, once it is predicted to gain under 4 meV more in the first or 8 meV in the second, and that gain is counted. One that runs out of steps may have up to 50 meV left. The size correction (after Kumagai and Oba) uses a static permittivity of 26 to 137 by axis.", "The 4f electrons of Nd are held in the core, so any band edge, level or trapping that they would bring is left out.", "O₂ is taken as no richer than at 1000 K and 1 bar, and all else is at 0 K.", "This Nd has no valence electron left to give once the defect's charge is −1, so at +1 the further holes are on the host's atoms. Only the nearest neighbours are listed, so longer bonds may be left out. In such a compound of Ti, HSE06's gap may be too wide as well as too narrow, and the levels' depths err with it. The edges' error also passes into the formation energies of charged states, and of those with a shallow or localised carrier.", "The remaining notes are on the crystal's structure and ground state.", "The gap in r²SCAN is typically 20 to 30% too narrow, by our tests."], "caution": "Some of these results are doubtful; see the notes after them.", "values": {"host_band_gap_eV": 3.44, "stable_charges": [1, 0, -1], "transition_levels": [{"charges": "+1/0", "above_valence_band_eV": null, "below_conduction_band_eV": null}, {"charges": "0/-1", "above_valence_band_eV": null, "below_conduction_band_eV": null}], "formation_energy_with_fermi_level_at_valence_band_top_eV": {"+1": null, "0": null, "-1": 3.81}, "formation_energy_with_fermi_level_in_mid_gap_eV": 2.09, "growth_for_these_energies": {"favours_the_defect": "most", "chemical_potentials_from_elements_at_0_K_eV": {"Nd": -8.21, "Sn": -3.41}, "in_equilibrium_with": ["the phases into which the crystal would decompose, in its place", "O₂ gas at 1000 K and 1 bar", "solid SnO₂ from the Materials Project", "solid TiO₂ from the Materials Project", "solid Nd₂Ti₄O₁₁ from the Materials Project"]}, "unpaired_electrons_outside_4f_shells": {"+1": null, "0": 1, "-1": 0}}, "structure": {"cell": {"a": 6.618, "c": 6.177}, "sites": [["Ti", "4a", 0, 0, 0], ["Sn", "4a", 0, 0, 0.4978], ["O", "8b", 0, 0.1932, 0.7589], ["O", "8b", 0, 0.1965, 0.2363]], "relaxed_in": "r²SCAN", "starting_structure": "a calculated one from the Alexandria database"}, "ground_state": {"method": "r²SCAN", "program": "our DFT code", "energy_above_hull_meV_per_atom": 49, "magnetic_order": "none"}, "notes_on_the_results": {"notes": ["Aligned by the mean electrostatic potential, HSE06's valence-band top lies 0.75 eV below r²SCAN's, and its conduction-band bottom 0.50 eV above r²SCAN's, whose gap is 2.18 eV with the supercell's settings. These values leave out spin–orbit coupling, which hardly changes the ground state's gap. Unless it is said below, a deep level stays put while those edges move, so its depth changes by that edge's shift.", "The formation energies and levels are from single points in our DFT code with r²SCAN, at the same k-point, on the structures that VASP relaxed: the perfect cell's and the defect's at charges of +1 and −1, and also as the trapped hole distorts it. The elements' energies are our DFT code's too, as the chemical potentials are. The structures, the spins, the orbitals that decide which states count and the relaxation that follows a capture are VASP's. So are r²SCAN's own gap and band edges above, and the energy by which the perfect crystal traps a carrier, which therefore compares only roughly with the energies here. Our DFT code holds the 4f electrons of Nd in the core too, with an f projector that was set by agreement with VASP.", "At a charge of −1, it has 6 O at 2.23 to 2.42 Å, where Sn had 6 O at 2.03 to 2.07 Å, and lies 0.4 Å off the site. At a charge of +1, it has 6 O at 2.18 to 2.46 Å, where Sn had 6 O at 2.03 to 2.07 Å, and lies 0.6 Å off the site, and one O atom has moved 1.0 Å off its site, and two O have formed a bond of 1.48 Å. At a charge of 0 the defect has the localised hole. 72% of its orbital is on one O. The O's bond to Ti, of 1.84 Å, lengthens by 0.23 Å, its bond to Sn, of 2.02 Å, lengthens by 0.04 Å, and its bond to Nd, of 2.41 Å, lengthens by 0.04 Å.", "These energies put the crystal 49 meV per atom above its competing phases of other formulas, so it is taken as level with them, which narrows the chemical potentials' range or fixes them.", "The following capture's numbers are only for information, and aren't settled, since the energy of one of its two charges isn't. At a charge of 0 the defect can capture an electron from the conduction-band bottom, which frees 3.12 eV. The atoms then move, by 2.5 amu^½ Å in mass-weighted distance, and give 1.08 eV to phonons, so the emission peaks at 2.04 eV. Of that relaxation, 0.32 eV is the correction for the cell's size, mostly for the ions' polarisation beyond it. The motion and its forces are only those within the cell. By the forces that set off that motion, the phonons' mean energy is 55 meV, and so the Huang–Rhys factor is 20. That makes the band 0.57 eV wide at half its height in the cold, and 0.65 eV at 300 K. The two states' parabolas cross 0.96 eV up, which is the classical barrier to capture without light. Any error in HSE06's gap passes into these energies.", "A hole traps itself beside it by 0.33 eV, and in the perfect crystal by 0.21 eV, both by VASP, so the defect hardly binds it, and the energy and levels at a charge of 0 aren't counted.", "These numbers aren't settled, and are only for information. With the Fermi level at the valence-band top, the formation energy came out at 3.50 eV at a charge of 0. A localised carrier's energy is from an orbital of the distorted cell without it, and moves with its band edge from r²SCAN to HSE06.", "With two or more holes, this defect may have a lower structure than the search found, since two O atoms can then bond, and not every pair was tried. So the values that this is likeliest to change aren't given, and the others are for the structures that were found.", "The remaining notes are on the crystal's structure and ground state.", "Another structure of this formula, one from the Materials Project in space group Cmmm, lies 24 meV per atom below the crystal."]}, "run_times": {"this_property": ["Our DFT code, r²SCAN single point, 2 runs: 8 s (12 atoms, 4×4×4 k-mesh) and 56 s (96 atoms, 1 k-point) on 4 vCPUs.", "Our DFT code, r²SCAN single point, 3 runs (96 atoms, 1 k-point, charged cell): 42 to 48 s each on 16 vCPUs (Intel Xeon), summing to 2.2 min.", "Our DFT code, HSE06 single point (12 atoms, 4×4×4 k-mesh): 14 s on 16 vCPUs (AMD EPYC).", "Our DFT code, r²SCAN single point with band energies, 2 runs (12 atoms, 5×5×5 k-mesh): 9 s (bands at 4 k-points) and 31 s (bands at 18 k-points) on 4 vCPUs.", "Our DFT code, r²SCAN DFPT Γ-point phonons, permittivity and Born charges with their ground state (12 atoms, 5×5×5 k-mesh, further k-points of its own for the field's response): 26 s on 16 vCPUs (AMD EPYC).", "Our DFT code, r²SCAN DFPT Γ-point phonons with their ground state (12 atoms, 8×8×8 k-mesh): 53 s on 16 vCPUs (AMD EPYC).", "pydefect, finite-size charge corrections, 24 runs: 2 to 8 s each on 4 vCPUs, summing to 68 s.", "Its runs, timed or not, include those on the perfect crystal, and any on an element, but not those behind its hull of competing phases."]}}